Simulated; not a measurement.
{"formula": "TiSnO3", "space_group": "P2_1/m", "property": "one free layer's structure and bands, and the energy to peel it off the crystal", "method": {"name": "r²SCAN+rVV10, with HSE06 for the gap that is marked so", "program": "dft", "known_error": "In our tests its exfoliation energies lay within the wide scatter of measurements for three crystals and 35% under the one measurement for a fourth, the gaps of 11 monolayers were on average a fifth narrower than tunnelling spectra give on a substrate (which itself narrows them), and the ionisation energies of three dichalcogenides were within 0.15 eV of the usual values on a substrate, so that with the narrow gaps their affinities came out 0.4 to 0.6 eV too large, while wide-gap BN's ionisation energy was 1.5 eV too small. Those tests were all without HSE06."}, "notes": ["X lies along the layer's a, and Y along its b.", "The layer's other figures leave out spin–orbit coupling.", "The layer was relaxed with about 14 Å of vacuum between its images, keeping its symmetry, and wasn't tested for distortions or unstable vibrations. Its cell is converged to about 0.3% by its stress, with any steps made between relaxations in fixed cells.", "The space group and the ground state are the bulk crystal's, as are the sizes of the errors in the later notes, though their warnings about the method hold for the layer too.", "The remaining notes are on the crystal's structure and ground state.", "The gap in r²SCAN+rVV10 is typically 20 to 30% too narrow, by our tests."], "caution": "Some of these results are doubtful; see the notes after them.", "structure": {"free_layer": {"layer_group_in_its_standard_setting": "p2_1/m11", "cell": {"a": 3.594, "b": 6.874, "gamma": 90.0}, "columns": ["element", "x", "y", "height_Å"], "atoms": [["Ti", 0.75, 0.181, -0.11], ["Ti", 0.25, 0.819, 0.11], ["Sn", 0.75, 0.5718, -2.376], ["Sn", 0.25, 0.4282, 2.376], ["O", 0.75, 0.291, -1.672], ["O", 0.25, 0.6222, -1.195], ["O", 0.75, 0.8892, -0.4], ["O", 0.25, 0.1108, 0.4], ["O", 0.75, 0.3778, 1.195], ["O", 0.25, 0.709, 1.672]], "relaxed_in": "r²SCAN+rVV10"}, "bulk_crystal": {"cell": {"a": 6.151, "b": 3.658, "c": 6.702, "beta": 111.4}, "sites": [["Ti", "2e", 0.0178, 0.25, 0.1936], ["Sn", "2e", 0.4196, 0.25, 0.7225], ["O", "2e", 0.0532, 0.25, 0.902], ["O", "2e", 0.3091, 0.25, 0.3865], ["O", "2e", 0.8059, 0.25, 0.3269]], "relaxed_in": "r²SCAN+rVV10", "starting_structure": "a calculated one from the Alexandria database"}}, "values": {"exfoliation_energy_meV_per_Å2": 40.1, "exfoliation_energy_meV_per_atom": 98, "exfoliation_energy_without_relaxing_the_layer_meV_per_Å2": 52.0, "layer_band_gap_eV": 2.86, "layer_gap_is_direct": false, "layer_least_direct_gap_eV": 3.22, "layer_valence_top_at": "a point 0.8 of the way from Γ to X", "layer_conduction_bottom_at": "Y", "layer_band_gap_hse06_eV": 3.75, "layer_band_gap_with_spin_orbit_eV": 2.85, "layer_ionisation_energy_eV": 6.07, "layer_electron_affinity_eV": 3.21, "layer_magnetic_order": "none", "layer_thickness_between_outermost_nuclei_Å": 4.75, "layer_strain_when_freed_percent": {"least": -1.7, "greatest": 2.6}, "layer_spacing_in_the_crystal_Å": 5.73, "shortest_contact_between_layers_Å": 2.75}, "ground_state": {"method": "r²SCAN+rVV10", "program": "dft", "energy_above_hull_meV_per_atom": 68, "magnetic_order": "none"}, "notes_on_the_results": {"notes": ["Where the edges lie is less sure than the gap, since other valleys may come close.", "In HSE06, by the DFT code, at the same positions and without spin–orbit coupling, the layer's gap is 3.75 eV, indirect by 0.31 eV. The crystal's gap in HSE06 is 3.09 eV.", "In the DFT code's r²SCAN+rVV10, the layer's gap is 2.85 eV with spin–orbit coupling and 2.86 eV without.", "The shortest contact between the crystal's layers is Sn–O, which may be partly a chemical bond, unlike those in the van der Waals crystals of our tests.", "The longer bonds between the layers would make the crystal count as three-dimensional if all were about 0.1 Å shorter, so calling it layered says little about how firmly the layers hold.", "The remaining notes are on the crystal's structure and ground state.", "Another structure of this formula, one from the Materials Project in space group R-3, lies 41 meV per atom below the crystal."]}, "run_times": {"this_property": ["r²SCAN+rVV10 single point, 10 runs (10 atoms): from 7 s (140 k-points) to 16 s (28 k-points, cell with vacuum) on 4 vCPUs (AMD EPYC), summing to 93 s.", "r²SCAN+rVV10 relaxation in a fixed cell, 5 runs (10 atoms, 28 k-points, cell with vacuum): from 4 s (6 steps) to 10 s (8 steps) on 16 vCPUs, summing to 39 s.", "r²SCAN+rVV10 single point with band energies, 4 runs (10 atoms, cell with vacuum): from 6 s (20 k-points, bands at 59 k-points) to 8 s (20 k-points, bands at 52 k-points) on 16 vCPUs, summing to 30 s.", "r²SCAN+rVV10 single point with band energies, 2 runs (10 atoms, bands at 17 k-points, cell with vacuum): 12 s (28 k-points) and 12 s (20 k-points) on 4 vCPUs (AMD EPYC).", "HSE06 single point with band energies, 2 runs (10 atoms, bands at 5 k-points): 18 s (80 k-points) and 23 s (24 k-points, cell with vacuum) on 16 vCPUs (AMD EPYC).", "r²SCAN+rVV10+SOC single point with band energies (10 atoms, 18 k-points, bands at 15 k-points, cell with vacuum): 17 s on 16 vCPUs (AMD EPYC).", "Together these used 42 vCPU-minutes."]}}